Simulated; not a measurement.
{"material": "GaN, as a (0001) film at +1% biaxial strain", "wanted": "its permittivity, stiffness and piezoelectric constants", "series": ["Wurtzites, in a cell of 48 formula units, as a film at +1% strain: the host changes", "GaN, in a cell of 48 formula units, as a film: the strain changes"], "method": "Plane-wave PAW DFT in our DFT code, at 0 K, in a neutral periodic cell of 48 formula units, Ga48N48, with a smooth cutoff centred at 570 eV (510 in HSE06). Structures were searched with the learned potential PET-MAD, and relaxed on the forces of r²SCAN+rVV10. The film is a bulk cell with no surfaces, whose plane is held at this strain from the same composition's stress-free wurtzite phase (positive is tensile). Its height is free. Values in r²SCAN, PBEsol and LDA are each relaxed again in that functional, on its own lattice. Gaps are between the last filled and the first empty level on four k-points that include Γ, after a search for lower electronic states, and HSE06's are on the r²SCAN+rVV10 structures. Optical permittivities and Born charges are by perturbation theory, on k-points that our DFT code refines. The ions' harmonic response, the stiffness and the Berry phases are by finite differences on a shifted 2×2×2 k-mesh.", "definitions": "Permittivities are relative and at fixed strain, stiffnesses are at fixed field, and piezoelectric constants are the proper ones. All are those of one domain, with no part from moving walls, hopping defects or a change of phase. Axis 3 is c, from a cation to the anion that it bonds along c, and the tensors are averaged about it. d33f = e33/C33 and e31f = e31 − e33·C13/C33 are a clamped film's, kt² = e33²/(e33² + ε₀·ε33·C33), and the sound speed is the longitudinal one at open circuit. Stiffnesses are the slopes of the stress in the strained state, and C13 is that of σ3. The effective polar frequency is that at which one vibration with all the Born charges' strength would give the ions' part of the permittivity. The shifts are means along axis 3, for a field or a strain along it, and linearity is tested only there. Coordinations are Hoppe's effective ones.", "known_errors": ["Mean errors of r²SCAN+rVV10 against measurements at room temperature, with marks that were set beforehand: undoped wurtzites' stiffness, 5% on 15 values (mark 10%); undoped wurtzites' piezoelectric constants, 17% on 6 values (mark 20%); undoped wurtzites' static permittivity, 8% on 5 values (mark 15%); d33 in wurtzite alloys other than AlScN, 57% on 4 values (mark 30%), which misses; their gain in d33, 37% on 6 changes with doping (mark 50%); wurtzites' optical permittivity, 12% on 11 values (mark 10%) and 37% on 5 changes with doping (mark 50%), which misses.", "For GaN alone, the sizes were off by these amounts: static permittivity +0 to +1% (2 values); stiffness −2 to +5% (5 values); optical permittivity +1% (1 value).", "Most alloys' measured values are films' or resonators', and laboratories differ by up to about half, so that error may not all be the method's. Strained films, GaN's piezoelectric constants and hosts other than AlN, GaN and ZnO weren't checked against measurements.", "Against denser k-meshes, in three alloys, the semilocal permittivities, stiffnesses and e33 moved by 0.2% at most, and the shears' e by under 2%.", "In 8 polar cells VASP, along our DFT code's patterns of shifts, differed on average by 12.6% in the ions' part of ε33, 1.2% in e33 and 0.3% in C33.", "In 12 nitride alloys, the standard deviation between two or three quasi-random arrangements was 0 to 8% in e33, 1 to 12% in d33f and 0 to 5% in ε33."], "phases": {"wurtzite": {"static_permittivity_33": {"r²SCAN+rVV10": 10.66, "r²SCAN": 10.74, "PBEsol": 11.33, "LDA": 10.83}, "static_permittivity_11": {"r²SCAN+rVV10": 9.85, "r²SCAN": 9.92, "PBEsol": 10.44, "LDA": 10.01}, "optical_permittivity_33": {"r²SCAN+rVV10": 5.55, "r²SCAN": 5.54, "PBEsol": 6.05, "LDA": 5.83}, "optical_permittivity_11": {"r²SCAN+rVV10": 5.47, "r²SCAN": 5.46, "PBEsol": 5.95, "LDA": 5.74}, "e33_C_per_m2": {"r²SCAN+rVV10": 0.9, "r²SCAN": 0.84, "PBEsol": 0.86, "LDA": 0.92}, "e31_C_per_m2": {"r²SCAN+rVV10": -0.34, "r²SCAN": -0.31, "PBEsol": -0.33, "LDA": -0.37}, "e15_C_per_m2": {"r²SCAN+rVV10": -0.26, "r²SCAN": -0.23, "PBEsol": -0.24, "LDA": -0.27}, "d33f_pm_per_V": {"r²SCAN+rVV10": 2.36, "r²SCAN": 2.22, "PBEsol": 2.37, "LDA": 2.37}, "e31f_C_per_m2": {"r²SCAN+rVV10": -0.57, "r²SCAN": -0.51, "PBEsol": -0.54, "LDA": -0.59}, "thickness_coupling_kt2_percent": {"r²SCAN+rVV10": 2.2, "r²SCAN": 1.9, "PBEsol": 2.0, "LDA": 2.2}, "C33_GPa": {"r²SCAN+rVV10": 383, "r²SCAN": 379, "PBEsol": 362, "LDA": 387}, "C11_GPa": {"r²SCAN+rVV10": 347, "r²SCAN": 344, "PBEsol": 327, "LDA": 349}, "C12_GPa": {"r²SCAN+rVV10": 121, "r²SCAN": 117, "PBEsol": 113, "LDA": 122}, "C13_GPa": {"r²SCAN+rVV10": 94, "r²SCAN": 90, "PBEsol": 88, "LDA": 96}, "C44_GPa": {"r²SCAN+rVV10": 99, "r²SCAN": 99, "PBEsol": 93, "LDA": 98}, "sound_speed_along_c_km_per_s": {"r²SCAN+rVV10": 8.04, "r²SCAN": 8.01, "PBEsol": 7.83, "LDA": 8.0}, "gap_eV": {"r²SCAN+rVV10": 2.26, "r²SCAN": 2.26, "PBEsol": 1.8, "LDA": 2.04, "HSE06": 3.15}, "lattice_constants_A": {"r²SCAN+rVV10": [3.209, 5.149], "r²SCAN": [3.216, 5.16], "PBEsol": [3.214, 5.161], "LDA": [3.184, 5.116]}, "what_explains_them_in_r²SCAN+rVV10": {"c_over_a": 1.605, "mean_u": 0.3792, "least_and_most_buckling_of_a_column_A": [0.62, 0.62], "volume_per_cation_site_A3": 22.95, "density_g_per_cm3": 6.057, "by_element": {"Ga": {"coordination": 4.0, "bond_A": 1.954, "bader_charge_e": 1.66, "born_charge_11_33_e": [2.65, 2.77], "shift_against_N_pm_per_MV_per_cm": 0.23, "shift_against_N_pm_per_percent_of_strain": 0.9}, "N": {"coordination": 4.0, "bond_A": 1.954, "bader_charge_e": -1.66, "born_charge_11_33_e": [-2.65, -2.77]}}, "mean_stress_in_the_plane_GPa": 4.3, "effective_polar_frequency_11_33_per_cm": [542, 525], "ions'_part_of_the_permittivity_33": {"linear": 5.11, "between fields of ±1 MV/cm": 5.11}, "with_the_ions_clamped": {"e33_C_per_m2": -0.83, "C33_GPa": 449}, "ions'_part_of_e33_C_per_m2": {"linear": 1.73, "between strains of ±0.5%": 1.73}}}}, "changes": {"from": "GaN, as a (0001) film at 0% biaxial strain", "the wurtzite phase's static permittivity along c": {"r²SCAN+rVV10": 0.12, "r²SCAN": 0.11, "PBEsol": 0.14, "LDA": 0.13, "methods_agree_on_the_sign": "yes"}, "the wurtzite phase's e33, in C/m²": {"r²SCAN+rVV10": 0.11, "r²SCAN": 0.11, "PBEsol": 0.11, "LDA": 0.11, "methods_agree_on_the_sign": "yes"}, "the wurtzite phase's d33 with its plane clamped, in pm/V": {"r²SCAN+rVV10": 0.4, "r²SCAN": 0.4, "PBEsol": 0.41, "LDA": 0.39, "methods_agree_on_the_sign": "yes"}, "the wurtzite phase's thickness coupling kt², in %": {"r²SCAN+rVV10": 0.6, "r²SCAN": 0.5, "PBEsol": 0.5, "LDA": 0.5, "methods_agree_on_the_sign": "yes"}, "the wurtzite phase's C33, in GPa": {"r²SCAN+rVV10": -21, "r²SCAN": -20, "PBEsol": -20, "LDA": -22, "methods_agree_on_the_sign": "yes"}}, "r²SCAN+rVV10_structure_of_the_wurtzite_phase": {"cell_A": [[9.626, 0.0, 0.0], [0.0, 11.115, 0.0], [0.0, 0.0, 10.299]], "fractional_positions": {"Ga": "0.0000 0.0000 0.0000; 0.1667 0.2500 0.0000; 0.0000 0.1667 0.2500; 0.1667 0.4167 0.2500; 0.0000 0.0000 0.5000; 0.1667 0.2500 0.5000; 0.0000 0.1667 0.7500; 0.1667 0.4167 0.7500; 0.0000 0.5000 0.0000; 0.1667 0.7500 0.0000; 0.0000 0.6667 0.2500; 0.1667 0.9167 0.2500; 0.0000 0.5000 0.5000; 0.1667 0.7500 0.5000; 0.0000 0.6667 0.7500; 0.1667 0.9167 0.7500; 0.3333 0.0000 0.0000; 0.5000 0.2500 0.0000; 0.3333 0.1667 0.2500; 0.5000 0.4167 0.2500; 0.3333 0.0000 0.5000; 0.5000 0.2500 0.5000; 0.3333 0.1667 0.7500; 0.5000 0.4167 0.7500; 0.3333 0.5000 0.0000; 0.5000 0.7500 0.0000; 0.3333 0.6667 0.2500; 0.5000 0.9167 0.2500; 0.3333 0.5000 0.5000; 0.5000 0.7500 0.5000; 0.3333 0.6667 0.7500; 0.5000 0.9167 0.7500; 0.6667 0.0000 0.0000; 0.8333 0.2500 0.0000; 0.6667 0.1667 0.2500; 0.8333 0.4167 0.2500; 0.6667 0.0000 0.5000; 0.8333 0.2500 0.5000; 0.6667 0.1667 0.7500; 0.8333 0.4167 0.7500; 0.6667 0.5000 0.0000; 0.8333 0.7500 0.0000; 0.6667 0.6667 0.2500; 0.8333 0.9167 0.2500; 0.6667 0.5000 0.5000; 0.8333 0.7500 0.5000; 0.6667 0.6667 0.7500; 0.8333 0.9167 0.7500", "N": "0.0000 0.0000 0.1896; 0.1667 0.2500 0.1896; 0.0000 0.1667 0.4396; 0.1667 0.4167 0.4396; 0.0000 0.0000 0.6896; 0.1667 0.2500 0.6896; 0.0000 0.1667 0.9396; 0.1667 0.4167 0.9396; 0.0000 0.5000 0.1896; 0.1667 0.7500 0.1896; 0.0000 0.6667 0.4396; 0.1667 0.9167 0.4396; 0.0000 0.5000 0.6896; 0.1667 0.7500 0.6896; 0.0000 0.6667 0.9396; 0.1667 0.9167 0.9396; 0.3333 0.0000 0.1896; 0.5000 0.2500 0.1896; 0.3333 0.1667 0.4396; 0.5000 0.4167 0.4396; 0.3333 0.0000 0.6896; 0.5000 0.2500 0.6896; 0.3333 0.1667 0.9396; 0.5000 0.4167 0.9396; 0.3333 0.5000 0.1896; 0.5000 0.7500 0.1896; 0.3333 0.6667 0.4396; 0.5000 0.9167 0.4396; 0.3333 0.5000 0.6896; 0.5000 0.7500 0.6896; 0.3333 0.6667 0.9396; 0.5000 0.9167 0.9396; 0.6667 0.0000 0.1896; 0.8333 0.2500 0.1896; 0.6667 0.1667 0.4396; 0.8333 0.4167 0.4396; 0.6667 0.0000 0.6896; 0.8333 0.2500 0.6896; 0.6667 0.1667 0.9396; 0.8333 0.4167 0.9396; 0.6667 0.5000 0.1896; 0.8333 0.7500 0.1896; 0.6667 0.6667 0.4396; 0.8333 0.9167 0.4396; 0.6667 0.5000 0.6896; 0.8333 0.7500 0.6896; 0.6667 0.6667 0.9396; 0.8333 0.9167 0.9396"}}, "run_times": ["one phase's search with PET-MAD, and its r²SCAN+rVV10 relaxations in our DFT code (96 atoms): 48 s on 4 vCPUs (AMD EPYC).", "one phase's r²SCAN+rVV10 relaxations in our DFT code as a clamped film, with starts and steps from PET-MAD (96 atoms): 51 s on 4 vCPUs (AMD EPYC).", "r²SCAN+rVV10 relaxations and responses to fields and strains, for 1 phase, in our DFT code (96 atoms): 84 s on one H200.", "the phases relaxed again in r²SCAN, in our DFT code, with steps from PET-MAD (96 atoms): 77 s on 4 vCPUs (AMD EPYC).", "r²SCAN relaxations and responses to fields and strains, for 1 phase, in our DFT code (96 atoms): 66 s on one H200.", "the phases relaxed again in PBEsol, in our DFT code, with steps from PET-MAD (96 atoms): 46 s on 4 vCPUs (AMD EPYC).", "PBEsol relaxations and responses to fields and strains, for 1 phase, in our DFT code (96 atoms): 59 s on one H200.", "the phases relaxed again in LDA, in our DFT code, with steps from PET-MAD (96 atoms): 64 s on 4 vCPUs (AMD EPYC).", "LDA relaxations and responses to fields and strains, for 1 phase, in our DFT code (96 atoms): 49 s on one H200.", "HSE06 single points in our DFT code, with a search for lower electronic states (96 atoms): 15 s on one H200."]}